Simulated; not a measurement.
{"formula": "TiFePtZn", "space_group": "F-43m", "property": "orbital make-up of the electronic states", "method": {"name": "r²SCAN, with Löwdin's projections of the states", "program": "our DFT code", "known_error": "In our tests on 61 crystals, our DFT code and VASP agreed within 0.05 eV on a centre and 1 point on a share nine times in ten, but another choice of orbitals often changes a share by 10 to 60% of itself, and typically moves a centre by 0.1 eV, or by 0.3 for an early metal's d and 0.7 for a metal's p."}, "notes": ["Our DFT code projects the states on free atoms' orbitals, made orthogonal by Löwdin's method, and our own script averages over energy, so counts and shares are approximate.", "A shell's centre is the mean energy of the middle 80% of its filled states, over all its element's atoms, and its marks are the means around their 10% and 90% points. Its count includes its share of the bonds, so a formally empty shell has one too.", "In our tests against measurement (in arXiv:1505.05245 and arXiv:2007.11150), r²SCAN put the d states of Zn and Cd 1.6 to 3.2 eV too high.", "Energies are from the Fermi level, and states are counted down to −12 eV, or −17 for Ti 3d and Zn 3d. A shell may have gaps between its marks, so its centre is a mean and needn't be a level. Weight in a distant band can pull a mark far out, and the centre too.", "Densities of states are of both spins, and are converged to about 5%, except beside narrow peaks and in dips. Those at the Fermi level are averaged over about 0.1 eV, so beside a steep edge they take in its tail.", "The rest of the states lies in shells that aren't named, such as most elements' outer s, or in no orbital, as between the atoms. Most metals' empty p shells aren't projected on, so their neighbours' counts and shares take in part of that weight.", "These states are calculated without spin–orbit coupling, which would split Pt 5d.", "The remaining notes are on the crystal's structure and ground state.", "r²SCAN puts the magnetic metals Cr, Fe and Co too low in energy beside many of their compounds, so one that has been made can seem unstable, most of all where that element is among its competing phases.", "r²SCAN can give a metal moments that are too large, or that the real one lacks, and can choose the wrong order."], "caution": "The crystal's structure or ground state is in some doubt; see the notes after the results.", "values": {"filled_shells": {"Ti 3d": {"electrons_per_atom": 3.0, "centre_eV": -2.24, "lower_mark_eV": -5.4, "upper_mark_eV": -0.5}, "Fe 3d": {"electrons_per_atom": 6.8, "centre_eV": -2.35, "lower_mark_eV": -4.3, "upper_mark_eV": -0.5}, "Pt 5d": {"electrons_per_atom": 9.0, "centre_eV": -4.13, "lower_mark_eV": -5.9, "upper_mark_eV": -2.5}, "Zn 3d": {"electrons_per_atom": 9.9, "centre_eV": -7.33, "lower_mark_eV": -7.5, "upper_mark_eV": -6.5}}, "states_at_the_fermi_level_per_eV_per_atom": 0.32, "mean_states_per_eV_per_atom_in_ranges_from_the_fermi_level": {"−1.5 to 0 eV": 0.82, "−0.3 to 0 eV": 0.46, "0 to 0.3 eV": 0.52, "0 to 1.5 eV": 0.55}, "shares_at_the_fermi_level_percent": {"Fe 3d": 39, "Ti 3d": 29, "Pt 5d": 10, "Zn 3d": 1, "the rest": 21}, "states_at_the_fermi_level_per_eV_per_atom_of_its_element": {"Ti 3d": 0.38, "Fe 3d": 0.5, "Pt 5d": 0.12, "Zn 3d": 0.009}}, "structure": {"cell": {"a": 6.083}, "sites": [["Ti", "4a", 0, 0, 0], ["Fe", "4c", 0.25, 0.25, 0.25], ["Pt", "4d", 0.75, 0.75, 0.75], ["Zn", "4b", 0.5, 0.5, 0.5]], "relaxed_in": "r²SCAN", "starting_structure": "a calculated one from the Open Quantum Materials Database"}, "ground_state": {"method": "r²SCAN", "program": "our DFT code", "energy_above_hull_meV_per_atom": 92, "magnetic_order": "antiferromagnetic"}, "notes_on_the_results": {"notes": ["Within 1.5 eV of the Fermi level the density of states, per eV and atom and averaged over about 0.1 eV, is highest (1.31) at −0.75 eV. It stays above half of that from −1.38 to −0.23 eV. Within 1.5 eV of the Fermi level it is lowest (0.32) at the Fermi level.", "The remaining notes are on the crystal's structure and ground state.", "In its magnetic order, a distortion strains the crystal by up to 1.6% and shifts atoms by up to 0.03 Å, which is averaged out in the structure that is given.", "The search for the ground state has two passes, and its times and messages cover both. That descent is used where it ends clearly lower. The competing phases had no such descent, so a magnetic one may have a lower state too, which would raise the crystal against it.", "The filling of the orbitals can lower the symmetry, and so split sites and k-points that would be equivalent. The space group, polarity and names of k-points here are those of the structure with any slight distortion averaged out. To within 0.01 Å, the relaxed atoms themselves have the space group Imm2."]}, "run_times": {"this_property": ["Our DFT code, r²SCAN single point with density of states (8 atoms, 384 k-points, 2,475-point k-mesh for the density of states, spin-polarised): 7.3 min on 4 vCPUs (Intel Xeon)."]}}